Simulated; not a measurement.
{"formula": "LuPd2In", "space_group": "Fm-3m", "property": "surface energy and work function", "of": {"face": "(1 1 0)", "termination": "LuPd2In, with LuPd2In at 2.36 Å beneath it as cut"}, "method": {"name": "r²SCAN on a slab", "program": "dft", "known_error": "In our r²SCAN tests, work functions were 0.2 eV too low on average and up to 0.7 (37 faces of 16 crystals), and five elements' mean surface energies within 21% of measurement; compounds' are untested."}, "notes": ["The surface stress is rough: in our test on one face of a metal, it went from 0.8 to 1.9 N/m with the mesh and the thickness.", "The cut breaks 12.7 Lu–In (3.33 Å), 12.7 Lu–Pd (2.89 Å), 12.7 Pd–In (2.89 Å) and 12.7 Pd–Pd (3.33 Å) bonds per nm², for the two new faces together.", "The slab is bare and stoichiometric. A learned potential (PET-OMat) chose its cut and starting positions, from which r²SCAN relaxed it. A reconstruction may have been missed, and no other thickness was tried."], "caution": "The crystal's structure or ground state is in some doubt; see the notes after the results.", "values": {"surface_energy_J_per_m2": 1.19, "work_function_eV": 3.91, "tensile_surface_stress_averaged_over_directions_N_per_m": 2.0, "outer_atoms_move_out_from_slab_middle_A": {"Lu": 0.01, "Pd": -0.15, "In": 0.08}}, "structure": {"cell": {"a": 6.663}, "sites": [["Lu", "4a", 0, 0, 0], ["Pd", "8c", 0.25, 0.25, 0.25], ["In", "4b", 0.5, 0.5, 0.5]], "relaxed_in": "r²SCAN", "starting_structure": "a calculated one from the Materials Project", "slab": {"atoms": 28, "thickness_A": 16.5, "surface_cell": {"a": 4.71, "b": 6.66, "gamma": 90.0}}}, "ground_state": {"method": "r²SCAN", "program": "dft", "energy_above_hull_meV_per_atom": 0, "magnetic_order": "none"}, "notes_on_the_results": {"notes": ["The remaining notes are on the crystal's structure and ground state.", "Learned potentials relaxed some other structures of this formula and put them higher, and DFT didn't calculate them, so one may still be lower."]}, "run_times": {"this_property": ["The learned potential PET-OMat, first guess at the structure, which DFT may not use (4 atoms): 8 s on 4 vCPUs (AMD EPYC).", "The learned potential PET-OMat, screening and relaxations of candidate slabs, 3 runs (at most 112 atoms): from 20 s (1 face) to 1.8 min (8 faces) on 16 vCPUs (AMD EPYC), summing to 2.5 min.", "r²SCAN relaxation in a fixed cell (28 atoms, 48 k-points, cell with vacuum, 4 steps): 63 s on 4 vCPUs (AMD EPYC 9R45).", "r²SCAN relaxation in a fixed cell, 4 runs (cell with vacuum): from 26 s (16 atoms, 64 k-points, 4 steps) to 79 s (32 atoms, 40 k-points, 5 steps) on 16 vCPUs (Intel Xeon), summing to 3.5 min.", "r²SCAN single point, 7 runs: from 47 s (4 atoms, 2,448 k-points) to 7.2 min (32 atoms, 84 k-points, cell with vacuum) on 4 vCPUs, summing to 18 min.", "r²SCAN single point, 3 runs (cell with vacuum): from 27 s (16 atoms, 144 k-points) to 58 s (40 atoms, 81 k-points) on 16 vCPUs (Intel Xeon), summing to 2.4 min.", "Together these used 3.5 vCPU-hours.", "These runs were for 5 cuts of its faces together."]}}